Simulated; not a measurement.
{"formula": "Sb2S3", "space_group": "C2/m", "property": "point defect", "of": {"defect": "Sb on S's site", "site": ["S", "4i", 0.1342, 0, 1.0729]}, "method": {"name": "r²SCAN+rVV10 supercell at one k-point, searched from several starting structures in PBEsol, corrected for its size, and set against HSE06's band edges", "program": "VASP 6.6.1, with our DFT code for the band edges and the permittivity, and pydefect 0.10.1 for the correction"}, "notes": ["Only the nearest neighbours are listed, so longer bonds may be left out.", "The remaining notes are on the crystal's structure and ground state.", "The gap in r²SCAN+rVV10 is typically 20 to 30% too narrow, by our tests."], "caution": "Some of these results are doubtful; see the notes after them.", "structure": {"cell": {"a": 13.762, "b": 3.805, "c": 11.176, "beta": 80.95}, "sites": [["Sb", "4i", 0.1284, 0, 0.4894], ["Sb", "4i", 0.2847, 0, 0.8319], ["S", "4i", 0.1342, 0, 1.0729], ["S", "4i", 0.2925, 0, 0.3682], ["S", "4i", 0.4263, 0, 0.6556]], "relaxed_in": "r²SCAN+rVV10", "starting_structure": "a guess, made by putting other elements into a known structure and scaling its cell"}, "values": {"host_band_gap_eV": 1.61, "stable_charges": [1, -1], "further_charges_may_be_stable": true, "transition_levels": [{"charges": "+1/-1", "above_valence_band_eV": 0.82, "below_conduction_band_eV": 0.79}], "formation_energy_with_fermi_level_at_valence_band_top_eV": {"+1": 0.05, "0": 0.97, "-1": 1.69}, "formation_energy_with_fermi_level_in_mid_gap_eV": 0.85, "growth_for_these_energies": {"favours_the_defect": "most", "chemical_potentials_from_elements_at_0_K_eV": {"Sb": -0.09, "S": -0.39}, "in_equilibrium_with": ["solid SbS (structure by analogy)"]}, "opposite_growth": {"chemical_potentials_from_elements_at_0_K_eV": {"Sb": -0.36, "S": -0.21}, "in_equilibrium_with": ["solid SbS₂ (structure by analogy)"], "adds_to_formation_energy_eV": 0.44}, "capture_of_a_carrier": {"charge_before": 0, "captures": "electron", "zero_phonon_line_eV": 0.89, "relaxation_energy_eV": 0.43, "mean_phonon_energy_meV": 24, "huang_rhys_factor": 18.0, "classical_barrier_to_nonradiative_capture_eV": 0.12, "emission_peak_if_radiative_eV": 0.45, "emission_width_at_300_K_eV": 0.36}}, "ground_state": {"method": "r²SCAN+rVV10", "program": "our DFT code", "energy_above_hull_meV_per_atom": 50, "magnetic_order": "none"}, "notes_on_the_results": {"notes": ["Charges from +1 to −1 were calculated, in a supercell of 50 atoms whose images lie 11.2 Å apart. There, at one mean-value k-point, away from Γ, VASP relaxed eleven defect structures with PBEsol, and then, with r²SCAN+rVV10, the best at each charge that the defect held. A relaxation stops, often at its first step in the second functional, once it is predicted to gain under 4 meV more in the first or 8 meV in the second, and that gain is counted. One that runs out of steps may have up to 50 meV left. The size correction (after Kumagai and Oba) uses a static permittivity of 9 to 70 by axis. Of three sites it is on the one that is lowest at a charge of −1, by 0.26 and 0.30 eV in PBEsol. Its other charges were started only there, and on another site its levels may differ.", "Aligned by the mean electrostatic potential, HSE06's valence-band top lies 0.23 eV below r²SCAN+rVV10's, and its conduction-band bottom 0.16 eV above r²SCAN+rVV10's, whose gap is 1.21 eV with the supercell's settings. These values leave out spin–orbit coupling, which narrows the ground state's gap by 0.04 eV. Unless it is said below, a deep level stays put while those edges move, so its depth changes by that edge's shift.", "The level (+1/−1) takes more than one electron at once, but there the charge 0 lies 0.10 eV higher, so near that a negative U isn't shown.", "At a charge of −1, it has 3 Sb at 2.87 to 3.03 Å, where S had 3 Sb at 2.52 to 3.13 Å, and lies 0.6 Å off the site. At a charge of +1, it has 1 S at 2.51 Å and 2 Sb at 2.86 to 2.97 Å, where S had 2 Sb at 2.52 Å, and lies 0.8 Å off the site.", "At a charge of 0 the defect can capture an electron from the conduction-band bottom, which frees 0.89 eV. The atoms then move, by 3.5 amu^½ Å in mass-weighted distance, and give 0.43 eV to phonons, so the emission peaks at 0.45 eV. Of that relaxation, 0.15 eV is the correction for the cell's size, mostly for the ions' polarisation beyond it. The motion and its forces are only those within the cell. By the forces that set off that motion, the phonons' mean energy is 24 meV, and so the Huang–Rhys factor is 18. That makes the band 0.24 eV wide at half its height in the cold, and 0.36 eV at 300 K. The two states' parabolas cross 0.12 eV up, which is the classical barrier to capture without light. Any error in HSE06's gap passes into these energies. This capture is at the level (0/−1), 0.72 eV above the valence-band top and 0.89 eV below the conduction-band bottom. That isn't among the levels above, since the state at a charge of 0 misses being stable by 0.10 eV where it comes nearest. In that state, with one unpaired electron and 49% of the atoms' spin on one Sb, it has 3 Sb at 2.91 to 3.33 Å, where S had 3 Sb at 2.52 to 3.13 Å, and lies 0.6 Å off the site. Stiff modes rule the phonons' mean energy, so the Huang–Rhys factor is a lower bound. In our tests in GaN, this method's emission peaks were 0.15 to 0.9 eV too low.", "The remaining notes are on the crystal's structure and ground state.", "The crystal's relaxation moved far from the starting structure.", "Started from a learned potential's guess instead, DFT relaxes the crystal into another form, with space group C2/m and 26.08 Å³ per atom, which is 12 meV per atom lower.", "The crystal lies 50 meV per atom above another structure of this formula, one from the Materials Project in space group Pnma."], "on_the_method": {"known_error": "This sort of defect wasn't checked systematically, but donors' levels deeper than 0.1 eV were 0.4 eV from measured ones on average, and anion vacancies' 0.6 eV; formation energies were 0.5 eV off for Schottky and Frenkel pairs, nearly all in halides, and a like calculation of neutral oxygen vacancies was 0.8 eV off."}}, "run_times": {"this_property": ["Our DFT code, r²SCAN single point, 2 runs (10 atoms): 7 s (36 k-points) and 14 s (144 k-points) on 4 vCPUs (AMD EPYC).", "Our DFT code, r²SCAN single point with band energies (10 atoms, 36 k-points, bands at 98 k-points): 6 s on 16 vCPUs (AMD EPYC).", "Our DFT code, r²SCAN single point with band energies, 2 runs (10 atoms, 36 k-points): 9 s (bands at 15 k-points) and 12 s (bands at 31 k-points) on 4 vCPUs (AMD EPYC).", "Our DFT code, HSE06 single point with band energies (10 atoms, 60 k-points, bands at 3 k-points): 2.5 min on 16 vCPUs (AMD EPYC).", "Our DFT code, r²SCAN single point with band energies (10 atoms, 96 k-points, bands at 4 k-points): 12 s on 4 vCPUs (Intel Xeon).", "Our DFT code, r²SCAN DFPT Γ-point phonons, permittivity and Born charges with their ground state (10 atoms, 96 k-points, further k-points of its own for the field's response): 47 s on 16 vCPUs (AMD EPYC).", "Our DFT code, r²SCAN DFPT Γ-point phonons with their ground state (10 atoms, 405 k-points): 82 s on 16 vCPUs (AMD EPYC).", "pydefect, finite-size charge corrections, 12 runs: 2 to 3 s each on 4 vCPUs, summing to 25 s.", "Its runs, timed or not, include those on the perfect crystal, and any on an element, but not those behind its hull of competing phases."]}}